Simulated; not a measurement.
{"property": "adsorption energy", "adsorbate": "BuOH", "adsorbate_name": "butanol", "adsorbate_formula": "C4H10O", "surface": "TiN(111), with a full layer of O in the places of the next N", "series": ["Adsorption of water and the alcohols, ROH, on TiN(111), with a full layer of O in the places of the next N, changing the group R", "Adsorption of butyl compounds, BuX, on TiN(111), with a full layer of O in the places of the next N, changing the head group X", "Adsorption of BuOH on TiN(111), changing how the surface is ended"], "definition": "The energy of the slab with one adsorbate, less those of the relaxed clean slab and the free adsorbate, so that a negative one means binding. It has no zero-point, thermal or spin–orbit term.", "method": "Plane-wave PAW DFT, with a dipole correction and Gaussian smearing of 0.2 eV, extrapolated to none. r²SCAN+rVV10 relaxed the slabs at a cutoff of 570 eV with a shifted 2×2 mesh, and their energies are single points with a shifted 3×3 mesh. rev-vdW-DF2 and vdW-DF2 each relaxed the lowest structure and its references again, with no search of its own (so a looser form may be lower in it) and with the slab scaled to its own lattice, at 510 eV (570 for vdW-DF2). The free adsorbate is in a box, at Γ with 0.01 eV of smearing, relaxed from a conformer that the learned potential OrbMol chose. The DFT code's cutoffs are the middle of a smooth edge, and its single points have its search for lower electronic states. The slab's runs have no spin.", "slab": "The slab was cut from the bulk crystal, with 7 atomic layers, of which 4 are Ti. The lowest 3 are held at the bulk's places. A held layer of O covers its back. Its cell has 48 Ti, 36 N and 24 O, and one adsorbate on one side, which is 1.08 per nm².", "search": "The learned potential PET-MAD with D3 and another learned potential proposed poses from 240 starts and 48 further moves. DFT took a few steps in 10 trials, and went on to relax 5. The search was for the whole molecule, and didn't look for its reactions, whose products may lie much lower. Starts were put in contact, so a barrier may lie between the gas and a structure here.", "known_errors": "This sort of face wasn't checked against measurements. On others r²SCAN+rVV10 mostly bound small adsorbates too strongly, with mean errors of 23% for atoms, radicals and CO on bare metals, 31% for other molecules there and 41% on bare conducting compounds. Against the RPA on its own structures, on Cu, Ru, Mo and TiN, r²SCAN+rVV10 bound molecules more strongly by 0.42 eV on average (44%, in 38 cases), and atoms and radicals by 0.45 eV (12%, in 17). rev-vdW-DF2 did so by 21% and 13%. In 70 random cases, two searches that were at least as thorough as this one differed by over 0.05 eV in five (by up to 1.2 eV, or about 50%), and in a sixth only one of them found a minimum with the molecule whole. So a lower structure is missed in a few per cent or more. In 25 cases, 1.3 to 2 times the area moved the energy by 0.02 eV on average (1%), and 0.19 at most. On ten metallic faces two more held layers moved CO's and O's energies by 0.06 eV on average (2%), and by 0.13 at most.", "notes": ["The full, ordered layer is an idealised ending."], "adsorption_energy_eV": {"r²SCAN+rVV10": -0.74, "rev-vdW-DF2": -0.62, "vdW-DF2": -1.24}, "agreement": "The 3 functionals agree on the sign. They span 0.62 eV, or 84% of r²SCAN+rVV10's value.", "in_r²SCAN+rVV10": {"geometry": {"about": "A bond here is a distance within 0.4 Å of the sum of two covalent radii, or 0.3 Å with H.", "binding": "Its O is bonded to 1 Ti of the surface. Within the slab 3 Ti–N bonds opened.", "bonds_to_the_surface": {"adsorbate O (which had bonds to 1 C and 1 H) to surface Ti (which had 3 N and 3 O among its neighbours)": {"ang": [2.05], "bond_index_ICOBI": [0.43]}}, "height_of_its_lowest_O_over_the_outermost_O_ang": 2.41, "its_most_changed_bonds_free_and_adsorbed_ang": {"C–O": [[1.427, 1.474]]}, "angles_free_and_adsorbed_deg": {"at its bonded O": [[108.3], [108.5]]}, "largest_move_in_the_slab_but_for_H_ang": {"Ti": 1.37}, "shortest_distance_to_its_periodic_images_ang": 5.57}, "parts_of_the_energy_eV": {"straining_the_slab": 1.4, "straining_the_adsorbate": 0.08, "between_its_periodic_images_without_the_slab": 0.0, "joining_the_two_in_those_shapes": -2.22}, "rVV10's_term_within_the_whole_eV": -0.29, "bader_charges_e": {"net_on_the_adsorbate's_atoms": 0.12, "at_its_closest_bonds_before_and_after": {"adsorbate O (which had bonds to 1 C and 1 H)": [-1.12, -1.15], "surface Ti (which had 3 N and 3 O among its neighbours)": [2.09, 2.19]}}, "dipole_of_the_free_adsorbate_debye": 1.44, "work_function_clean_and_covered_eV": [5.64, 3.41], "d_band_centre_of_the_clean_site_from_the_fermi_level_eV": {"Ti": 0.69}, "other_relaxed_structures": [{"binding": "Its O is bonded to 1 Ti of the surface. Within the slab 3 Ti–N bonds opened.", "closest_bonds": ["adsorbate O (which had bonds to 1 C and 1 H) to surface Ti (which had 3 N and 3 O among its neighbours), 2.06 Å"], "energy_from_the_same_zero_eV": -0.71}, {"binding": "Its O is bonded to 1 Ti of the surface. Within the slab 3 Ti–N bonds opened.", "closest_bonds": ["adsorbate O (which had bonds to 1 C and 1 H) to surface Ti (which had 3 N and 3 O among its neighbours), 2.06 Å"], "energy_from_the_same_zero_eV": -0.67}, {"binding": "Its O is bonded to 1 Ti of the surface.", "closest_bonds": ["adsorbate O (which had bonds to 1 C and 1 H) to surface Ti (which had 3 N and 3 O among its neighbours), 2.17 Å"], "energy_from_the_same_zero_eV": -0.67}], "structure": {"about": "In Å, from the slab's nearest atom, with z along the outward normal.", "cell_ang": [[10.347, 0.0, 0.0], [-5.174, 8.961, 0.0], [0.0, 0.0, 30.0]], "adsorbate": ["C 2.42 -4.05 2.77", "C 1.46 -2.87 2.82", "C 2.18 -1.54 2.63", "C 1.30 -0.33 2.83", "O 0.08 -0.40 2.01", "H 3.13 -4.02 3.60", "H 1.89 -5.00 2.81", "H 3.00 -4.03 1.84", "H 0.92 -2.87 3.78", "H 0.72 -3.01 2.03", "H 3.00 -1.46 3.36", "H 2.65 -1.51 1.64", "H 0.95 -0.24 3.86", "H 1.79 0.59 2.53", "H -0.35 -1.25 2.17"], "nearest_atoms_of_the_slab": ["Ti 0.00 0.00 0.00", "O -0.90 -1.54 -0.30", "O 1.78 0.02 -0.30", "O 1.72 -2.98 -0.43", "O 4.30 -4.46 -0.44", "O 4.31 -1.48 -0.44", "Ti 2.55 -1.48 -1.47", "O -0.89 1.54 -0.28", "Ti 2.59 -4.46 -1.31", "O 1.71 -5.95 -0.44", "O -0.88 -4.48 -0.44", "Ti 0.02 -2.96 -1.47", "O 1.72 3.00 -0.43", "N 0.88 1.54 -2.64", "N -1.77 0.01 -2.64", "N 0.87 -1.51 -2.64"]}}, "as_the_other_functionals_relaxed_it": {"rev-vdW-DF2": {"lattice_longer_by_percent": 0.1, "bond_from_its_O_to_Ti_ang": 2.06}, "vdW-DF2": {"lattice_longer_by_percent": 2.5, "bond_from_its_O_to_Ti_ang": 2.1}}, "orbital_levels_from_the_vacuum_eV": {"about": "An empty level within 1.2 eV of the vacuum is left out.", "r²SCAN+rVV10": {"free_adsorbate": {"highest_filled": -6.48}}}, "runs_below": "They are those on the slab with its adsorbate, and any that ran out of memory. The references' had like inputs, and are left out with their warnings. The first steps were stopped after six on purpose, which the DFT code can call a failure.", "run_times": ["relaxations with a learned potential, and not DFT (123 atoms): 19 s on one shared H100.", "search for poses with the learned potential PET-MAD-S 1.6.0 and D3 (123 atoms): 1,469 s on 16 vCPUs (AMD EPYC).", "r²SCAN+rVV10 first steps from several poses in the DFT code, 3 runs (123 atoms): 426 to 885 s each on 8 vCPUs (AMD EPYC).", "r²SCAN+rVV10 relaxation, 5 runs (123 atoms): 348 to 1,210 s each on 8 vCPUs (AMD EPYC, Intel Xeon).", "run in the DFT code that needed more memory, 2 runs: 523 to 558 s each on 8 vCPUs (AMD EPYC, Intel Xeon).", "r²SCAN+rVV10 single point (123 atoms): 371 s on 16 vCPUs (AMD EPYC).", "r²SCAN+rVV10 single point, 3 runs (123 atoms): 460 to 843 s each on 8 vCPUs (AMD EPYC, Intel Xeon).", "rev-vdW-DF2 relaxation (123 atoms): 1,434 s on 8 vCPUs (Intel Xeon).", "rev-vdW-DF2 single point (123 atoms): 137 s on 8 vCPUs (AMD EPYC).", "vdW-DF2 relaxation (123 atoms): 872 s on 8 vCPUs (AMD EPYC).", "vdW-DF2 single point (123 atoms): 268 s on 8 vCPUs (Intel Xeon)."]}